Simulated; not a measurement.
{"material": "amorphous Si₅₈Y₂₈B₁₄ oxynitride with 48% N", "nominal_atomic_percent": {"B": 5.73, "N": 28.36, "O": 30.72, "Si": 23.74, "Y": 11.46}, "how_its_cells_were_made": "The learned potential PET-MAD-S 1.6 cooled 6 melts of about 102 atoms (starting temperature 4100 to 4400 K) at 110 to 120 K/ps, with its pressure corrected to DFT's, to 45% of their starting temperature, and then to 300 K in a few ps. VASP, in r²SCAN+rVV10 without spin, then relaxed each glass's atoms and volume at 0 K. Springs kept the hot anions from pairing. So fast a quench leaves more disorder than a real glass has, and the composition may really crystallise or unmix.", "caution": "Some of these results are doubtful; see the notes after them.", "cell": "Number 1 of 6. One cell's values scatter about the glass's.", "atoms_in_the_cell": {"B": 6, "N": 30, "O": 32, "Si": 25, "Y": 12}, "structure": {"method": "A learned potential's quench, last relaxed in r²SCAN+rVV10 by our DFT code.", "cubic_cell_side_angstrom": 10.927, "positions_angstrom": {"B": [[1.64, 1.38, 10.85], [10.35, 1.12, 7.73], [4.93, 8.78, 3.94], [5.03, 3.41, 8.82], [3.81, 7.48, 5.65], [3.69, 2.9, 0.09]], "N": [[6.36, 1.76, 2.89], [4.54, 8.54, 2.49], [1.12, 6.92, 7.39], [1.87, 4.26, 7.09], [3.47, 6.05, 5.63], [0.4, 8.55, 5.08], [9.43, 7.17, 6.41], [0.83, 0.67, 0.81], [2.54, 8.89, 9.11], [4.96, 7.58, 4.75], [0.92, 5.26, 1.21], [5.5, 4.53, 4.66], [2.13, 2.72, 0.04], [5.08, 8.4, 9.86], [5.14, 10.13, 4.27], [5.0, 3.0, 7.41], [3.9, 5.95, 2.73], [4.41, 2.04, 1.09], [1.57, 7.68, 2.6], [9.37, 0.2, 7.63], [0.11, 10.09, 2.78], [0.66, 5.74, 4.95], [0.29, 2.12, 7.91], [3.31, 6.55, 8.61], [7.22, 9.91, 9.14], [6.66, 9.38, 1.07], [3.31, 8.56, 6.41], [8.89, 2.27, 4.08], [2.85, 7.3, 0.52], [3.67, 4.48, 0.34]], "O": [[4.2, 2.68, 9.62], [7.75, 4.95, 6.45], [8.59, 6.02, 8.86], [9.55, 3.37, 0.3], [8.89, 0.92, 10.15], [9.78, 7.81, 2.76], [2.62, 0.3, 3.06], [7.07, 2.47, 0.3], [5.92, 4.24, 1.8], [5.6, 6.61, 0.87], [6.23, 7.03, 7.76], [2.46, 3.92, 4.32], [0.53, 1.91, 3.28], [2.99, 1.42, 5.73], [10.9, 7.58, 0.19], [7.13, 1.53, 8.21], [2.21, 0.63, 9.77], [0.06, 9.93, 9.59], [10.13, 4.66, 7.53], [4.78, 0.31, 7.73], [1.62, 10.66, 7.49], [7.84, 10.76, 4.03], [8.43, 6.43, 0.75], [7.15, 7.32, 2.83], [9.02, 5.33, 3.12], [8.76, 1.03, 1.68], [10.86, 3.14, 5.45], [10.75, 0.41, 5.32], [7.09, 9.76, 6.2], [6.16, 1.29, 5.67], [1.28, 5.01, 9.63], [5.73, 4.53, 9.15]], "Si": [[2.09, 5.02, 5.48], [4.58, 5.87, 4.27], [8.63, 6.71, 2.34], [0.26, 8.53, 3.37], [0.13, 7.05, 5.91], [1.07, 0.51, 2.45], [1.97, 4.38, 0.17], [6.06, 7.96, 1.78], [10.42, 1.78, 4.59], [1.9, 5.61, 8.22], [6.3, 9.41, 10.38], [8.13, 0.37, 8.78], [3.22, 7.46, 2.2], [8.92, 5.81, 7.25], [3.5, 7.74, 9.94], [2.46, 7.9, 7.72], [1.18, 6.98, 1.03], [7.97, 1.23, 3.13], [0.25, 3.54, 7.02], [5.78, 1.5, 7.3], [6.51, 10.71, 5.04], [5.93, 2.62, 1.47], [1.51, 10.22, 9.05], [4.7, 5.25, 1.39], [8.63, 2.06, 0.36]], "Y": [[0.31, 4.35, 3.25], [10.16, 9.97, 0.59], [9.35, 9.57, 5.94], [4.64, 0.02, 2.12], [5.51, 5.22, 6.92], [5.47, 9.05, 7.54], [4.21, 2.54, 4.43], [2.04, 10.43, 5.37], [7.67, 4.16, 4.4], [9.98, 5.4, 10.48], [2.81, 1.8, 7.86], [6.66, 6.39, 9.75]]}}, "density": {"method": "The volume that VASP's r²SCAN+rVV10 gave after the learned potential's quench.", "known_error": "It was 4% from the measured density (root mean square) in 45 oxide glasses and dense films.", "g_per_cm3": 3.52}, "thermal_conductivity": {"method": "Calculated by the harmonic theory of Allen and Feldman, in r²SCAN+rVV10 without spin, by our plane-wave PAW DFT code. That relaxed the cell's atoms again at its volume, to 0.003 eV/Å, and found its force constants by perturbation theory, at 500 eV and Γ. They were interpolated to 4×4×4 wavevectors, with the long-ranged forces of the Born charges. A mode's diffusivity sums its couplings to the others by the heat flux, and we gave that sum's delta function a Gaussian's standard deviation of 1.5 meV, which is four spacings of the lower half of the modes. The modes have Bose–Einstein statistics, and the structure is frozen at every temperature. Anharmonicity, the long free paths of sound waves, any electrons' heat and a film's interfaces are left out.", "known_error": "It usually reads low, and it failed its check on films. For about 55 bulk oxide glasses at room temperature, it gave a median 0.8 of the measured value, and 0.65 to 1.1 for eight in ten. About a quarter of those were measured as diffusivities, which we multiplied by our own heat capacities. For 19 oxide and nitride films the median was 0.8 too, but that range was 0.5 to 1.6, and it predicted the changes between one laboratory's films no better than assuming none. In–Zn and In–Ga–Zn oxides read 0.45 to 0.75, and no oxide of Hf or Zr could be checked. Other temperatures are nearly unchecked, and the cold values can be much lower still, as Si₃N₄'s was at 100 K.", "at_300_k_w_per_m_k": 0.841, "along_x_y_and_z_at_300_k_w_per_m_k": [0.818, 0.853, 0.852], "by_temperature_w_per_m_k": {"100 K": 0.392, "150 K": 0.559, "200 K": 0.682, "250 K": 0.773, "300 K": 0.841, "400 K": 0.934, "500 K": 0.991, "600 K": 1.03}}, "dielectric_response": {"method": "Perturbation theory in r²SCAN+rVV10 by our DFT code, on a shifted 2×2×2 mesh, with the ions' part from the harmonic modes at Γ. One soft mode can dominate that part in a cell.", "known_error": "These weren't themselves checked against measurements. In 356 oxide cells both constants were a median 2% above those of a method in VASP, whose static constant erred by about 25% against measured oxides. That one was 1.6 to 1.8 times too high for five of nine films with much La or Zr, and only 0.4 to 0.6 of the four highest measured constants, those of Nb₂O₅, SrTa₂O₆, LaLuO₃ and a bismuth borate.", "electronic_dielectric_constant": 3.59, "static_dielectric_constant": 10.6, "mean_born_charges_e": {"B": 2.11, "N": -2.34, "O": -2.08, "Si": 3.17, "Y": 3.71}}, "notes_on_the_results": {"caution": ["In this cell, as last relaxed in r²SCAN+rVV10 by our DFT code, boron has only two neighbours within 2 Å at 1 of 6 sites. The learned potential's fast quench often leaves such atoms, which a real glass needn't have. In r²SCAN+rVV10, cells with them typically have a harmonic mode at 1,800 to 2,100 cm⁻¹, which cells without them lack."]}, "run_times": ["r²SCAN+rVV10 relaxation, perturbation theory with a field and Allen–Feldman sums in our DFT code (105 atoms): 442 s on 16 vCPUs (AMD EPYC)."]}